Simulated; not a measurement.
{"formula": "BaSrFe4O8", "space_group": "P-31m", "property": "band gap and magnetic moments under pressure", "method": {"name": "r²SCAN+U (U = 2.5 eV on Fe), from cells of slightly less and more volume with the shape and atoms relaxed, at 0 K", "program": "dft", "known_error": "In our tests of r²SCAN on nine mostly stiff crystals without moments, the gap's dE/d ln V was on average 1.0 eV from the measured one and its dE/dP 7 meV per GPa, though a soft crystal's error per GPa can be many times that, and those tests say nothing of a magnet's slopes."}, "notes": ["The remaining notes are on the crystal's structure and ground state.", "In our tests on oxides, the gap in r²SCAN with a U missed measured ones by 0.5 eV on average, and was about as often too wide as too narrow.", "r²SCAN+U can choose the wrong magnetic order, or give one to a crystal that really has none."], "caution": "Some of these results are doubtful; see the notes after them.", "structure": {"cell": {"a": 5.457, "c": 8.084}, "sites": [["Ba", "1a", 0, 0, 0], ["Sr", "1b", 0, 0, 0.5], ["Fe", "4h", "1/3", "2/3", 0.2283], ["O", "2c", "1/3", "2/3", 0], ["O", "6k", 0.3389, 0, 0.2902]], "relaxed_in": "r²SCAN+U (U = 2.5 eV on Fe)", "starting_structure": "a measured one from the Crystallography Open Database"}, "values": {"gap_slope_with_pressure_meV_per_GPa": 1.1, "gap_slope_with_log_volume_eV": -0.1, "least_direct_gap_slope_with_log_volume_eV": -0.07, "log_moment_slope_with_log_volume": 0.11, "hydrostatic_bulk_modulus_GPa": 94.7}, "ground_state": {"method": "r²SCAN+U", "program": "dft", "energy_above_hull_meV_per_atom": 0, "band_gap_eV": 3.66, "magnetic_order": "antiferromagnetic"}, "notes_on_the_results": {"notes": ["With 2% less and more volume (steps of 0.02 in ln V), and the shape and atoms relaxed, in the same magnetic order, the pressure changes by +1.99 and −1.80 GPa, which is a bulk modulus of 94.7 GPa. Each 1% of volume changes a by 0.28% and c by 0.43%.", "The r²SCAN+U gap changes by +1 meV when squeezed and by −3 meV when stretched, so dE/d ln V is −0.10 eV and dE/dP is 1.1 meV per GPa. The two sides differ, so that slope is rough.", "The least direct gap changes by +1 meV when squeezed and by −2 meV when stretched, so its dE/d ln V is −0.07 eV and its dE/dP is 0.7 meV per GPa.", "The integral of the spin density's size, which is 1.21 μB per atom, changes by −0.23% when squeezed and by +0.22% when stretched, so d ln m/d ln V is 0.11.", "A slope of under 1 eV in the volume is within the method's error, so even its sign is unsure.", "The remaining notes are on the crystal's structure and ground state.", "Learned potentials relaxed some other structures of this formula and put them higher, and DFT didn't calculate them, so one may still be lower."]}, "run_times": {"this_property": ["r²SCAN+U relaxation in a fixed cell, 5 runs (14 atoms, 245 k-points, spin-polarised): from 16 s (1 step) to 19 s (4 steps) on 16 vCPUs (AMD EPYC), summing to 85 s.", "r²SCAN+U single point with band energies, 3 runs (14 atoms, 245 k-points, bands at 39 k-points, spin-polarised): 12 to 14 s each on 16 vCPUs (AMD EPYC), summing to 39 s.", "Together these used 33 vCPU-minutes."]}}